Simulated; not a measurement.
{"formula": "RbTlAgF3", "space_group": "P2_1/m", "property": "refractive index and optical absorption", "method": {"name": "r²SCAN by independent particles, moved to HSE06's gap, without excitons, local fields, phonons or spin–orbit coupling", "program": "dft", "known_error": "In our tests on 54 crystals with direct gaps over 1.2 eV, it missed the refractive index measured below the gap by 3% on average, while Abbe numbers were about a quarter too high, and absorption near the edge was often only half the measured."}, "notes": ["If p, d or f levels of Tl form a band edge, spin–orbit coupling mixes them, which can shrink the spread between polarisations.", "The onsets share the error of HSE06's gap. In our tests on 80 compounds of Cu or Ag, HSE06 missed the measured gap by 0.35 eV on average, and was usually too narrow.", "In our tests on five halides of Tl or Pb, HSE06's gap with the coupling was 0.4 to 1.0 eV narrower than the measured one.", "The remaining notes are on the crystal's structure and ground state.", "r²SCAN puts Cu's and Ag's filled d levels too high, so such a compound's gap is typically 1 to 2 eV too narrow, and can close."], "caution": "Some of these results are doubtful; see the notes after them.", "values": {"refractive_index_at_long_wavelengths": 2.01, "electronic_permittivity": 4.02, "refractive_index_at_589_nm": 2.16, "refractive_index_at_589_nm_by_polarisation": {"at 4° from a": 1.87, "along b": 2.19, "nearly perpendicular to the ab plane": 2.38}, "birefringence_at_long_wavelengths": 0.325, "birefringence_at_589_nm": 0.511, "abbe_number": null, "onset_of_direct_absorption_at_1_per_μm_eV": 3.02, "onset_above_band_gap_eV": 0.74, "onset_of_direct_absorption_at_10_per_μm_eV": 3.08, "direct_absorption_at_589_nm_per_μm": 0, "efficiency_of_an_ideal_solar_cell_0.5_μm_thick_by_direct_absorption_percent": 3.1}, "structure": {"cell": {"a": 7.879, "b": 3.558, "c": 8.118, "beta": 106.61}, "sites": [["Rb", "2e", 0.0458, 0.25, 0.2657], ["Tl", "2e", 0.5846, 0.25, 0.3163], ["Ag", "2e", 0.6248, 0.25, 0.9714], ["F", "2e", 0.1823, 0.25, 0.9907], ["F", "2e", 0.1928, 0.25, 0.613], ["F", "2e", 0.642, 0.25, 0.6081]], "relaxed_in": "r²SCAN", "starting_structure": "a calculated one from the Alexandria database"}, "ground_state": {"method": "r²SCAN", "program": "dft", "energy_above_hull_meV_per_atom": 48, "magnetic_order": "none"}, "notes_on_the_results": {"notes": ["Every transition is moved up by 0.71 eV, which makes the least direct gap 3.02 eV, as in HSE06. The band gap in HSE06 is 2.27 eV, and without phonons nothing is absorbed between the two.", "The transition across r²SCAN's least direct gap, at Γ, is allowed: its Kane energy 2|p|²/m is 2.85 eV, as a mean over polarisations.", "Some polarisation reaches 1 per μm at 3.02 eV, and at 3.49 eV all of them do, a spread of 0.48 eV. The first polarisation lies at 6° from c and the last at 5° from a, 85° apart.", "Up to 10 eV, the mean ε₂, smoothed by 0.1 eV, has peaks of 7.9 at 3.7 eV and 3.6 at 6.3 eV.", "The mean index rises by 0.1693 from 656 to 486 nm, for an Abbe number of 6.8, which doesn't count, since with phonons the crystal would absorb some of that light across its indirect gap.", "Sunlight (AM1.5G) offers 9.4 mA/cm² above the band gap of 2.27 eV, of which a film 500 nm thick on a mirror, with no reflection at its front, absorbs 1.8 by direct transitions. With only the radiative loss of a perfect absorber with that gap, a film's efficiency would be 3.1%. With so indirect a gap a real film also absorbs with a phonon's help, as silicon does, and could be far more efficient."]}, "run_times": {"this_property": ["HSE06 single point with band energies (12 atoms, 48 k-points, bands at 7 k-points): 25 s on 16 vCPUs (Intel Xeon).", "r²SCAN single point with independent-particle optics (12 atoms, 72 k-points, 36-point k-mesh for the optics, 106 bands, k·p interpolation between the k-points): 25 s on 4 vCPUs (AMD EPYC).", "r²SCAN single point with independent-particle optics (12 atoms, 72 k-points, 1 k-point for the optics, 20 empty bands): 8 s on 4 vCPUs (AMD EPYC).", "Together these used 8.9 vCPU-minutes."]}}